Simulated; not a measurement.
{"formula": "NiFeCl6", "space_group": "C2/m", "property": "band gap", "method": {"name": "HSE06, without phonons or spin–orbit coupling", "program": "dft", "known_error": "In our tests on 44 magnetic insulators of 3d metals, HSE06 missed the measured gap, mostly an edge of absorption, by 0.7 eV on average, and was usually too wide."}, "notes": ["The least direct gap is taken within one spin.", "HSE06's band edges were sought on its k-mesh, at points where the ground state's bands lie at or near their edges, and where its own levels pointed to a narrower gap. So a place that symmetry doesn't fix is usually taken from those bands, and is only rough.", "HSE06 can hold up moments and open a false gap in a compound that is really a metal, as many with one d electron or a mixed valence are.", "Coordinates of k are in the reciprocal axes of the conventional cell.", "The remaining notes are on the crystal's structure and ground state.", "r²SCAN+U+rVV10 can choose the wrong magnetic order, or give one to a crystal that really has none."], "caution": "The crystal's structure or ground state is in some doubt; see the notes after the results.", "structure": {"cell": {"a": 5.946, "b": 10.876, "c": 5.997, "beta": 111.3}, "sites": [["Ni", "2a", 0, 0, 0], ["Fe", "2d", 0, 0.5, 0.5], ["Cl", "4i", 0.3059, 0, 0.8057], ["Cl", "8j", 0.2265, 0.1487, 0.2746]], "relaxed_in": "r²SCAN+U+rVV10 (U = 2.4 eV on Ni and 2.5 eV on Fe)", "starting_structure": "a calculated one from the Alexandria database"}, "values": {"band_gap_eV": 1.06, "gap_type": "between opposite spins", "valence_top_at": "zone-boundary point k = (0, 1, 0)", "conduction_bottom_at": "near k = (0.31, 0, 0.16)", "least_direct_gap_eV": 1.74, "least_direct_gap_at": "Γ", "sizes_of_the_largest_moments_within_atomic_spheres_μB": {"Fe": 4.08, "Ni": 1.66, "Cl": 0.36}}, "ground_state": {"method": "r²SCAN+U+rVV10", "program": "dft", "energy_above_hull_meV_per_atom": 137, "band_gap_eV": 0.22, "magnetic_order": "ferrimagnetic", "kind_of_order_is_decided_in_this_method": false}, "notes_on_the_results": {"notes": ["The valence top is in the minority spin, and the conduction bottom in the other.", "The remaining notes are on the crystal's structure and ground state.", "The crystal's relaxation moved far from the starting structure.", "The magnetic order is undecided, since the lowest states are too close to rank with confidence.", "The gap depends on the order: in r²SCAN+U+rVV10 and on the same k-points, another state, with opposed spins and no net moment, has a gap that is 0.25 eV wider."]}, "run_times": {"this_property": ["HSE06 single point with band energies, 2 runs (8 atoms, 36 k-points, bands at 5 k-points, spin-polarised): 23 s each on 16 vCPUs (Intel Xeon)."]}}